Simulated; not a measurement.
{"formula": "PtSb2", "space_group": "Pa-3", "property": "an insulator's gap by self-consistent GW, with excitons in the screening", "method": {"name": "QSGW with the vertex, starting from the crystal as relaxed in HSE06", "program": "VASP 6.6.1; our DFT code", "as_run": ["QSGW with the vertex, by VASP on top of our DFT code's G₀W₀, on the structure that HSE06 relaxed in our DFT code, without spin–orbit coupling or phonons. Starting from HSE06, the levels and orbitals are iterated in both G and the screening, first plainly and then with the attraction between electrons and holes in the screening."], "by_quantity": ["band gap: QSGW with the vertex"], "in_general": "Quasiparticle self-consistent GW, with a vertex that adds the attraction between electrons and holes to its screening, and so removes most of plain QSGW's excess. A like method missed measured gaps by 0.3 eV on average over 101 crystals (Großmann and colleagues, 2025). Spin–orbit coupling and phonons, which both narrow gaps, are left out. Our DFT code calculates the first step and VASP the further cycles. Our own scripts extrapolate the first step in plane waves and k-points, add the cycles' change, corrected for their coarse mesh, and interpolate onto denser bands."}, "notes": ["The attraction between electrons and holes makes the electrons screen more strongly, and that is what narrows the gap.", "Spin–orbit coupling on Pt and Sb can narrow the gap by tenths of an eV or more where their p or d states form a band edge, above all a degenerate one."], "caution": "Some of these results are doubtful; see the notes after them.", "structure": {"cell": {"a": 6.464}, "sites": [["Pt", "4a", 0, 0, 0], ["Sb", "8c", 0.3755, 0.3755, 0.3755]], "relaxed_in": "HSE06", "starting_structure": "a measured one from the Crystallography Open Database"}, "values": {"band_gap_by_QSGW_with_the_vertex_in_eV": 0, "least_direct_gap_by_QSGW_with_the_vertex_in_eV": null}, "notes_on_the_results": {"notes": ["QSGW with the vertex, by VASP on top of our DFT code's G₀W₀, on the structure that HSE06 relaxed in our DFT code, without spin–orbit coupling or phonons. Starting from HSE06, the levels and orbitals are iterated in both G and the screening, first plainly and then with the attraction between electrons and holes in the screening.", "Band gap by QSGW with the vertex: none, or under 0.05 eV.", "Between the two edge states HSE06 gives a gap of 0.11 eV, one step of GW from it gives 0.22, QSGW gives 0.08 and QSGW with the vertex gives 0.00.", "Convergence: the first step is our DFT code's, extrapolated in its k-mesh and basis, with a remainder that is fitted to higher cutoffs in small cells. What the cycles add to it is VASP's, on 8 k-points with the screening cut off at 100 eV. A cutoff of 140 eV with more empty bands iterated, on a coarser mesh, changes that by 0.00 eV, which is included. The vertex's step is from 4 k-points, with 40 filled bands and 62 empty ones. The numerical error is about ±0.19 eV, its largest part from the last cycles' scatter."], "on_the_method": {"caveats": ["The vertex's step is from 4 k-points, with 40 filled bands and 62 empty ones. The numerical error is about ±0.19 eV, its largest part from the last cycles' scatter."], "uncertainty_of_the_calculation": {"band gap": "0.19 eV"}}}, "run_times": {"this_calculation": ["Our DFT code, G₀W₀@HSE06 quasiparticle energies with their ground state, 2 runs (12 atoms, 709 bands, 100 eV screening cutoff): 4.0 min (2 k-points) and 92 min (16 k-points) on 4 vCPUs.", "Our DFT code, G₀W₀@HSE06 quasiparticle energies with their ground state, 4 runs (12 atoms): from 7.4 min (2 k-points, 780 bands, 105 eV screening cutoff) to 23 min (2 k-points, 2,691 bands, 260 eV screening cutoff) on 16 vCPUs, summing to 53 min.", "Our DFT code, r²SCAN single point with band energies (12 atoms, 250 k-points, bands at 6 k-points): 8 s on 4 vCPUs (AMD EPYC)."]}}